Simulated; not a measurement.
{"formula": "ZnMn3(P2O7)2", "space_group": "P2_1/c", "property": "relaxed structure and formation energy", "method": {"name": "r²SCAN+U (U = 1.7 eV on Mn)", "program": "dft", "known_error": "On oxides and halides with a U in our tests, it missed measured formation enthalpies by 0.03 eV per atom and volumes by 1% on average. Its competing phases and elements may have used any of our builds. Put on one zero, their energies agreed within 0.13 meV per atom in nine of ten, but about one magnetic run in fifty ended in another state."}, "notes": ["The hull is built from a list of measured and predicted phases of these elements, in the same method. Most of those were relaxed by a learned potential and then loosely by DFT, which in a few left the potential's cell as it was.", "The energies of the metals with a U, and of O₂, F₂ and Cl₂, each have a shift that is fitted to measured formation enthalpies.", "A label such as Mn1 counts that element's sites, in the structure's order.", "The formation energy is relative to hcp Zn, Mn's fitted energy, black P (measured enthalpies usually start from red P or else from white P, which lies higher) and O₂'s fitted energy.", "In our tests on oxides of divalent Mn or Ni, the gap in r²SCAN with a U was mostly too narrow, by up to 1.8 eV.", "r²SCAN+U can choose the wrong magnetic order, or give one to a crystal that really has none."], "caution": "Some of these results are doubtful; see the notes after them.", "structure": {"cell": {"a": 7.498, "b": 7.337, "c": 9.896, "beta": 114.27}, "sites": [["Zn", "2a", 0, 0, 0], ["Mn", "2b", 0.5, 0, 0], ["Mn", "4e", 0.3099, 0.1196, 0.4748], ["P", "4e", 0.0925, 0.1036, 0.6946], ["P", "4e", 0.3521, 0.706, 0.1808], ["O", "4e", 0.114, 0.5666, 0.8272], ["O", "4e", 0.1245, 0.2518, 0.5988], ["O", "4e", 0.1607, 0.5836, 0.1453], ["O", "4e", 0.2259, 0.1272, 0.8602], ["O", "4e", 0.277, 0.6156, 0.5978], ["O", "4e", 0.4706, 0.601, 0.1132], ["O", "4e", 0.4572, 0.7172, 0.3483]], "relaxed_in": "r²SCAN+U (U = 1.7 eV on Mn)", "before_relaxation": {"source": "a calculated one from the Materials Project", "space_group": "P2_1/c", "cell": {"a": 7.53, "b": 7.542, "c": 9.902, "beta": 113.43}, "sites": [["Zn", "2a", 0, 0, 0], ["Mn", "2b", 0.5, 0, 0], ["Mn", "4e", 0.3084, 0.121, 0.4752], ["P", "4e", 0.0919, 0.0886, 0.7016], ["P", "4e", 0.3511, 0.7109, 0.1827], ["O", "4e", 0.113, 0.5513, 0.8155], ["O", "4e", 0.1231, 0.227, 0.5996], ["O", "4e", 0.1586, 0.601, 0.16], ["O", "4e", 0.2239, 0.1219, 0.8666], ["O", "4e", 0.2771, 0.6137, 0.5988], ["O", "4e", 0.4599, 0.6031, 0.1082], ["O", "4e", 0.4659, 0.7213, 0.3494]]}}, "values": {"formation_energy_eV_per_atom": -2.355, "energy_above_hull_meV_per_atom": 60, "band_gap_eV": 3.38, "gap_is_direct": false, "least_direct_gap_eV": 3.41, "density_g_per_cm3": 3.87, "volume_Å3_per_atom": 11.28, "magnetic_order": "ferrimagnetic", "kind_of_order_is_decided_in_this_method": false, "net_moment_μB_per_formula_unit": 5.0, "dimensions_of_bonding": 3, "is_polar": false, "nearest_neighbours_Å": {"P–O": 1.5, "Zn–O": 2.08, "Mn–O": 2.1}, "neighbours": {"Zn": "6 O (2 at 2.08, 2 at 2.10 and 2 at 2.75 Å) [2 more O at 3.03 Å]", "Mn1": "6 O (2 at 2.12, 2 at 2.16 and 2 at 2.40 Å) [MnO₆ octahedron, uneven bonds, angles 77 to 103°]", "Mn2": "6 O at 2.10 to 2.40 Å [MnO₆ octahedron, uneven bonds, angles 79 to 106°; 1 more O at 2.81 Å]", "P1 and P2": "4 O at 1.50 to 1.61 Å", "O1": "1 P at 1.50 Å and 1 Mn at 2.10 Å (P–O–Mn 127°)", "O2 and O5": "1 P at 1.52 to 1.53 Å, 1 Zn at 2.08 to 2.10 Å (P–O–Zn 133 to 139°) and 1 Mn at 2.40 Å", "O3": "2 P at 1.60 and 1.61 Å (141° apart)", "O4": "1 P at 1.54 Å, 2 Mn at 2.13 and 2.16 Å and 1 Zn at 2.75 Å", "O6 and O7": "1 P at 1.52 Å and 2 Mn at 2.12 to 2.24 Å"}, "shortest_distances_of_other_pairs_Å": {"Mn–Mn": 3.1, "Zn–Mn": 3.7}, "lowest_mixture_of_other_formulas": [{"formula": "Mn2P2O7", "space_group": "C2/m", "share_of_atoms": 0.5, "formation_energy_eV_per_atom": -2.459}, {"formula": "ZnMnP2O7", "space_group": "P2_1/c", "share_of_atoms": 0.5, "formation_energy_eV_per_atom": -2.371, "structure_is_from": "the Materials Project"}], "energy_above_that_mixture_meV_per_atom": 60}, "notes_on_the_results": {"notes": ["DFT reaches this structure both by itself and after a learned potential has taken the relaxation's first steps. No distortion of lower symmetry was looked for, except any that an order of spins or orbitals brings, so the crystal may be unstable against one.", "Through its 6 O, Zn shares edges with 4 Mn, and corners with 6 P. Through its 6 O, Mn1 shares edges with 2 Zn and 2 Mn, and corners with 6 P. Through its 6 O, Mn2 shares edges with 1 Zn and 2 Mn, and corners with 6 P. Through its 4 O, P1 shares corners with 2 Zn, 4 Mn and 1 P (P–O–P 141°). Through its 4 O, P2 shares corners with 1 Zn, 5 Mn and 1 P (P–O–P 141°).", "No other structure of this formula was found to lie lower.", "The magnetic order is undecided, since the lowest states are too close to rank with confidence.", "Occupations of the d shells' natural orbitals, out of 1 for each spin, with U = 1.7 eV on Mn: Mn1, majority 1.00 × 3, 0.99 × 2 and minority 0.09, 0.06, 0.03, 0.02 × 2; Mn2, majority 1.00 × 3, 0.99 × 2 and minority 0.09, 0.07, 0.03, 0.02 × 2.", "The band gap is indirect, from the zone-boundary point k = (0.5, 0, 0) to Γ. Both edges of the gap belong to the majority spin. The least direct gap within one spin lies at Γ. Here k is in the reciprocal axes of the conventional cell."]}, "run_times": {"relaxation_and_ground_state": ["The learned potential PET-OMat, first guess at the structure, which DFT may not use (44 atoms): 10 s on 4 vCPUs (Intel Xeon).", "r²SCAN+U single point, 25 runs (spin-polarised): from 11 s (44 atoms, 3×3×3 k-mesh, light settings) to 88 s (88 atoms, 50 k-points) on 16 vCPUs (AMD EPYC), summing to 11 min.", "r²SCAN+U relaxation, 4 runs (spin-polarised): from 29 s (44 atoms, 18 k-points, 7 steps) to 3.2 min (88 atoms, 50 k-points, 7 steps) on 16 vCPUs (AMD EPYC), summing to 6.1 min.", "r²SCAN+U single point with band energies, 2 runs (44 atoms, 100 k-points, spin-polarised): 58 s (bands at 25 k-points) and 79 s (bands at 76 k-points) on 16 vCPUs.", "Together these used 5.2 vCPU-hours."]}}